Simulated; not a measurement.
{"title": "The resistivity that dilute Pt adds to RuSi (CsCl type)", "method": "Plane-wave PAW DFT in our DFT code, at 570 eV with a Fermi–Dirac smearing of 0.1 eV. In a small cell of 64 sites, r²SCAN relaxed each defect from one or more shaken starts with no symmetry, and the lowest end was searched for lower electronic and magnetic states in each functional but LAK, which is run without spin, and only where r²SCAN finds no moment. A moment that gains under 0.01 eV is dropped. That form, and up to two within 0.2 eV of it, were then relaxed with their symmetry held in a large cell of 216 sites at the crystal's own lattice, which chose between them. The resistivity is that of a lone defect in the infinite metal, to all orders in the large cell's self-consistent potential (on 4×4×4 k-points), and is averaged over its equivalent sites and orientations. One at.% is one defect for each 100 of the crystal's atoms. PBEsol, RPBE and LAK take the same structure, scaled to their own volume of the crystal. It's the cold, dilute limit, with no phonons, clusters or Kondo effect, and with no spin–orbit coupling unless that is named.", "our tests": "In our r²SCAN tests on about ten symmetric defects in six good metals, a denser mesh or a smearing of 0.04 eV changed the resistivity by at most 2%, and a cell of half the size by at most 4% (or 5% for one very weak scatterer). On 28 impurities' places, about twice as many fresh starts of the same kinds found nothing lower by more than about 0.01 eV, but other kinds of start often did. The functionals' spread is no bound on the error. Where H, B, C, N, O, F, P, S, Cl or Ar stands for a host atom, it was also searched from farther off that site. That found a lower form or pair at about one site in five, as their records say. Other guests had that search only in a few roomy hosts. About 600 of the searched sites also had a wider search in VASP, which led to a still lower form or pair at about 4% of them, so some of the rest probably have one too.", "lab check": "This method passed its lab check on elemental metals. The main method differed from the measured residual resistivities of 67 solutes and vacancies, in 12 elemental metals, by 30% on average, where our limit for passing is 35%. The 6 vacancies were off by a factor of 1.6 on average (5 too high), and the 12 solutes in cobalt by a factor of 1.6 on average (11 too low). The worst was a magnetic solute, too low by a factor of 4.9 in r²SCAN, but within a quarter in three other functionals. The main method differed from 6 less certain values, among them Ru's only two, by a factor of 2.3 on average. We found no measurement for Rh, Ir or a compound.", "host": {"formula": "RuSi", "structure": "CsCl type", "space group": "Pm-3m (221)", "a, b and c in r²SCAN, Å": [2.914, 2.914, 2.914]}, "defects": [{"defect": "Pt on the Si site", "the added resistivity in the dilute limit, in µΩ·cm per at.%, as a mean over directions": {"r²SCAN": 34.0, "PBEsol": 34.9, "RPBE": 32.5, "LAK": 30.2}, "the methods' range, as % of their mean": 14, "that resistivity from the small cell, in r²SCAN": {"relaxed": 36.9, "with the host's atoms left on their sites": 28.9, "relaxed, with spin–orbit coupling": 44.1}, "the relaxed defect, in r²SCAN": {"nearest atoms' distances from it, Å (and those of their sites in the perfect crystal)": ["8 Ru at 2.62 (2.52)", "6 Si at 2.89 (2.91)"], "largest move of a host atom, Å": 0.1, "swelling of the crystal at a fixed number of sites, Å³, from the stress": 5.3, "Bader charge, e": -0.56, "host atoms' median Bader charges, e": {"Si": 0.78, "Ru": -0.78}}, "search": {"starts": 1}, "doubts": ["Some of these results are doubtful; see the notes after them."], "notes_on_the_results": {"doubts": ["Spin–orbit coupling, which these values lack, raises the small cell's by 20%."]}}, {"defect": "Pt on the Ru site", "the added resistivity in the dilute limit, in µΩ·cm per at.%, as a mean over directions": {"r²SCAN": 1.61, "PBEsol": 1.5, "RPBE": 1.35, "LAK": 1.61}, "the methods' range, as % of their mean": 17, "that resistivity from the small cell, in r²SCAN": {"relaxed": 2.83, "with the host's atoms left on their sites": 3.55, "relaxed, with spin–orbit coupling": 3.58}, "the relaxed defect, in r²SCAN": {"nearest atoms' distances from it, Å (and those of their sites in the perfect crystal)": ["8 Si at 2.60 (2.52)", "6 Ru at 2.89 (2.91)"], "largest move of a host atom, Å": 0.07, "swelling of the crystal at a fixed number of sites, Å³, from the stress": 4.4, "Bader charge, e": -1.13, "host atoms' median Bader charges, e": {"Si": 0.77, "Ru": -0.77}}, "search": {"starts": 1}, "doubts": ["Some of these results are doubtful; see the notes after them."], "notes_on_the_results": {"doubts": ["The small cell's value is 76% higher, so the large one's may not have converged.", "Spin–orbit coupling, which these values lack, raises the small cell's by 27%.", "In r²SCAN, PBEsol, RPBE and LAK the program warns that the defect's disturbance fills the supercell."]}}], "where it sits": {"about": "Each place's energy over the lowest one's, in eV, with any host atom that it replaces returned to the crystal. Vibrations are left out, and this doesn't say how much dissolves. The energies depend on the host's chemical potentials, and are given at the two outer bounds, where one of its own point defects costs nothing. A compound that forms a second phase first can stop an eV or more short of either. A functional is left out if those defects lack it, or if in it they would form by themselves. A place that is lowest at both bounds is lowest at any composition, and otherwise these don't settle it. From the small cell to the large one, the difference between the host's two chemical potentials moves in r²SCAN by about 0.8 eV at the bound that is rich in Ru and 0.3 eV at the bound that is rich in Si, so these energies may not have converged.", "at the bound that is rich in Ru": {"on the Ru site": {"r²SCAN": 0.0, "PBEsol": 0.0, "RPBE": 0.0}}, "at the bound that is rich in Si": {"on the Si site": {"r²SCAN": 3.31, "PBEsol": 3.94, "RPBE": 3.66}, "on the Ru site": {"r²SCAN": 0.0, "PBEsol": 0.0, "RPBE": 0.0}}, "halfway between those": {"on the Si site": {"r²SCAN": 2.57, "PBEsol": 2.39, "RPBE": 2.42}, "on the Ru site": {"r²SCAN": 0.0, "PBEsol": 0.0, "RPBE": 0.0}}}, "series": ["The resistivity of Pt in place of an atom in conductors for wiring", "The resistivity of foreign atoms on the Si site of RuSi (CsCl type)", "The resistivity of foreign atoms on the Ru site of RuSi (CsCl type)"], "structures, in r²SCAN": {"crystal": {"primitive vectors, Å": [[2.9138, 0.0, 0.0], [0.0, 2.9138, 0.0], [0.0, 0.0, 2.9138]], "atoms, Å": ["Si 1.4569 1.4569 1.4569", "Ru 0 0 0"], "supercell, in primitive vectors": [[3, 3, 3], [-3, 3, -3], [-3, -3, 3]]}, "Pt on the Si site": {"place in the crystal, Å": [1.457, 1.457, 1.457], "nearest atoms, from there": ["Pt 0 0 0", "Ru 1.512 -1.512 -1.512", "Ru 1.512 1.512 -1.512", "Ru 1.512 -1.512 1.512", "Ru -1.512 -1.512 -1.512", "Ru -1.512 -1.512 1.512", "Ru -1.512 1.512 -1.512", "Ru -1.512 1.512 1.512", "Ru 1.512 1.512 1.512", "Si 2.89 0 0", "Si -2.89 0 0", "Si 0 0 2.89", "Si 0 0 -2.89", "Si 0 2.89 0", "Si 0 -2.89 0", "Si 0 2.928 -2.928", "Si 0 -2.928 2.928", "Si 0 -2.928 -2.928", "Si 2.928 2.928 0", "Si 2.928 -2.928 0", "Si 2.928 0 2.928", "Si 2.928 0 -2.928", "Si -2.928 0 2.928", "Si -2.928 2.928 0", "Si 0 2.928 2.928", "Si -2.928 -2.928 0", "Si -2.928 0 -2.928"]}, "Pt on the Ru site": {"place in the crystal, Å": [0.0, 0.0, 0.0], "nearest atoms, from there": ["Pt 0 0 0", "Si 1.5 -1.5 -1.5", "Si -1.5 1.5 1.5", "Si 1.5 1.5 1.5", "Si 1.5 1.5 -1.5", "Si 1.5 -1.5 1.5", "Si -1.5 -1.5 -1.5", "Si -1.5 -1.5 1.5", "Si -1.5 1.5 -1.5", "Ru 2.887 0 0", "Ru -2.887 0 0", "Ru 0 0 2.887", "Ru 0 0 -2.887", "Ru 0 2.887 0", "Ru 0 -2.887 0", "Ru 0 2.909 -2.909", "Ru 0 -2.909 2.909", "Ru 0 -2.909 -2.909", "Ru 2.909 2.909 0", "Ru 2.909 -2.909 0", "Ru 2.909 0 2.909", "Ru 2.909 0 -2.909", "Ru -2.909 0 2.909", "Ru -2.909 2.909 0", "Ru 0 2.909 2.909", "Ru -2.909 -2.909 0", "Ru -2.909 0 -2.909"]}}, "run_times": ["r²SCAN relaxation of the perfect crystal in our DFT code (2 atoms): 6 s on 8 vCPUs (AMD EPYC).", "r²SCAN relaxations from several starts, without symmetry, in our DFT code, 2 runs (64 atoms): 388 to 605 s each on 16 vCPUs (AMD EPYC, Intel Xeon 6975P-C).", "r²SCAN search for lower electronic states in our DFT code, 2 runs (64 atoms): 204 to 306 s each on 16 vCPUs (AMD EPYC, Intel Xeon 6975P-C).", "PBEsol stresses of the perfect crystal, for its volume, in our DFT code (2 atoms): 8 s on 8 vCPUs (AMD EPYC).", "PBEsol search for lower electronic states in our DFT code, 2 runs (64 atoms): 113 to 121 s each on 16 vCPUs (Intel Xeon 6975P-C).", "RPBE stresses of the perfect crystal, for its volume, in our DFT code (2 atoms): 8 s on 8 vCPUs (AMD EPYC).", "RPBE search for lower electronic states in our DFT code, 2 runs (64 atoms): 158 to 159 s each on 16 vCPUs (AMD EPYC 9755, Intel Xeon 6975P-C).", "r²SCAN relaxation in our DFT code, 2 runs (216 atoms): 105 to 143 s each on 16 vCPUs (Intel Xeon, Intel Xeon 6975P-C).", "r²SCAN residual resistivity in our DFT code, 6 runs (64 to 216 atoms): 112 to 1,014 s each on 16 vCPUs (AMD EPYC 9755, Intel Xeon, Intel Xeon 6975P-C).", "PBEsol residual resistivity in our DFT code, 2 runs (216 atoms): 281 to 328 s each on 16 vCPUs (Intel Xeon, Intel Xeon 6975P-C).", "RPBE residual resistivity in our DFT code, 2 runs (216 atoms): 391 to 609 s each on 16 vCPUs (Intel Xeon, Intel Xeon 6975P-C).", "LAK stresses of the perfect crystal, for its volume, in our DFT code (2 atoms): 13 s on 8 vCPUs (AMD EPYC).", "LAK residual resistivity in our DFT code, 2 runs (216 atoms): 487 to 867 s each on 16 vCPUs (AMD EPYC, Intel Xeon).", "r²SCAN+SOC residual resistivity in our DFT code, 2 runs (64 atoms): 661 to 1,132 s each on 16 vCPUs (AMD EPYC, Intel Xeon 6975P-C).", "r²SCAN single point on the perfect supercell in our DFT code, 2 runs (64 to 216 atoms): 9 to 31 s each on 16 vCPUs (AMD EPYC).", "PBEsol single point on the perfect supercell in our DFT code (216 atoms): 29 s on 16 vCPUs (AMD EPYC).", "RPBE single point on the perfect supercell in our DFT code (216 atoms): 32 s on 16 vCPUs (AMD EPYC).", "r²SCAN stresses of the perfect crystal, for its volume, in our DFT code (2 atoms): 15 s on 8 vCPUs (AMD EPYC)."]}